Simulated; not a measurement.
{"formula": "Zr4Ir7Ga6", "space_group": "Im-3m", "property": "magnetic ground state among collinear orders", "method": {"name": "r²SCAN", "program": "dft", "known_error": "On metals with no moment on V to Ni or in an f shell in our tests, it told rightly whether a magnet has a net moment or is an antiferromagnet in 4 of 7, gave moments to 7 of 18 that have no magnetic order, and made weak magnets' moments several times too large. Its competing phases and elements may have used any of our builds. Put on one zero, their energies agreed within 0.13 meV per atom in nine of ten, but about one magnetic run in fifty ended in another state."}, "notes": ["The moments are spins alone, and a site's is that within a sphere whose radius is about 0.4 of its atom's shortest bond.", "A label such as Ir2 counts that element's sites, in the structure's order.", "The values with spin–orbit coupling rest on a further run, with no atom moved and the spins started along c. All the others leave it out.", "The polarisation is averaged over about 0.1 eV."], "caution": "Some of these results are doubtful; see the notes after them.", "structure": {"cell": {"a": 8.179}, "sites": [["Zr", "8c", 0.25, 0.25, 0.25], ["Ir", "2a", 0, 0, 0], ["Ir", "12d", 0.25, 0, 0.5], ["Ga", "12e", 0.3078, 0, 0]], "relaxed_in": "r²SCAN", "starting_structure": "a calculated one from the Alexandria database"}, "values": {"magnetic_order": "ferromagnetic", "kind_of_order_is_decided_in_this_method": false, "net_moment_μB_per_formula_unit": 0.83, "magnetisation_T": 0.035, "site_moments_μB": {"Ir2": 0.12}, "spin_polarisation_at_fermi_level_percent": 9, "with_spin_orbit": {"net_spin_moment_μB_per_formula_unit": 0.0}, "without_it_on_the_same_k_points": {"net_spin_moment_μB_per_formula_unit": 0.78}, "list_of_orders": [{"order": "parallel spins", "energy_meV_per_magnetic_atom": -1.6}, {"order": "no moments", "energy_meV_per_magnetic_atom": 0}]}, "ground_state": {"method": "r²SCAN", "program": "dft", "energy_above_hull_meV_per_atom": 5}, "notes_on_the_results": {"notes": ["By their coarse meshes of k-points, the list's energies can be several meV off.", "The magnetic order is undecided, since the lowest states are too close to rank with confidence. One of them has no moments, and the values are for another. DFT often gives a metal weak moments that the real one lacks, so this one's may not be real.", "This is the lowest state found from eight collinear starts. The list's distances and energies, per magnetic atom, are from rougher runs with fewer k-points, on the structure relaxed from parallel spins. With the full k-points, and relaxed only where that promised a gain, the best other state lies 0.9 meV per magnetic atom higher. The atoms that count as magnetic here are 6/7 of the Ir.", "Its states at the Fermi level have no value with spin–orbit coupling, since the ground state and the further runs with it and without it don't all have the same net moment, which may or may not be the coupling's doing.", "The moments vanish in a run with spin–orbit coupling, so the magnetic order that is given may exist only without it."]}}